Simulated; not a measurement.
{"formula": "Ta3AsS3", "space_group": "P6_3/m", "property": "band gap", "method": {"name": "HSE06, without phonons or spin–orbit coupling, but for the values that name the coupling", "program": "dft", "known_error": "In our tests HSE06 closed several narrow gaps, of up to 0.3 eV, and an optical one of 0.75 eV. A zero can also be false where the real crystal has a lower symmetry."}, "notes": ["The calculation keeps the crystal's symmetry, so it could miss a gap that needs orbitals or charges to order, or atoms to pair."], "structure": {"cell": {"a": 9.602, "c": 3.494}, "sites": [["Ta", "6h", 0.4837, 0.1128, 0.25], ["As", "2c", "1/3", "2/3", 0.25], ["S", "6h", 0.3463, 0.2903, 0.25]], "relaxed_in": "r²SCAN", "starting_structure": "a guess, made by putting other elements into a structure that a learned potential had relaxed, and scaling its cell"}, "values": {"band_gap_eV": 0.0, "band_gap_with_spin_orbit_eV": 0.0}, "ground_state": {"method": "r²SCAN", "program": "dft", "energy_above_hull_meV_per_atom": 58, "band_gap_eV": 0.0, "band_gap_with_spin_orbit_eV": 0.0, "magnetic_order": "none"}, "notes_on_the_results": {"notes": ["When HSE06 is made self-consistent with spin–orbit coupling, there is still no gap."]}, "run_times": {"this_property": ["HSE06 single point with band energies (14 atoms, 72 k-points, bands at 8 k-points): 54 s on 16 vCPUs (AMD EPYC).", "HSE06 single point (14 atoms, 72 k-points): 23 s on 16 vCPUs (AMD EPYC).", "r²SCAN+SOC single point with band energies (14 atoms, 160 k-points, with a search for the band edges over many further k-points): 25 s on 16 vCPUs (AMD EPYC).", "HSE06+SOC single point with band energies (14 atoms, 72 k-points, bands at 3 k-points): 4.3 min on 32 vCPUs (AMD EPYC).", "Together these used 2.8 vCPU-hours."]}}